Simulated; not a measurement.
{"material": "amorphous SiO₂/largely crystalline HfO₂ with an oxide layer of 75% W and 25% Rb", "family": "dipole layers between amorphous silica and largely crystalline hafnia", "design": {"dopant": "W", "codopant": "Rb", "share": 25}, "added_cations_1e14_per_cm2": {"Rb": 1.81, "W": 5.44}, "method": "Learned potentials made this structure. NEP89 quenched the two films, and PET-MAD relaxed them, and then, with every mass set to 25 u, melted the middle of the stack at 5000 K, held it at 3200 K for 4.5 ps, cooled it to 1400 K in 9 ps and then to 100 K, and relaxed it. r²SCAN at 500 eV (PAW, Γ point, dipole correction) then relaxed it for up to 12 steps, towards 0.12 eV/Å. Atoms tagged 0 stayed where the potentials put them, and those tagged 2 moved as one body. The undoped stacks' and crystalline oxides' values were calculated beforehand in the DFT code, with the same PAW files. A threshold shift is the vacuum step of a blank, which is the same stack with a layer of HfO₂, less this stack's.", "check_against_measurements": "This method missed its check: for six elements, differences between mean shifts were 0.32 V off, where 0.25 was allowed and predicting no change gives 0.44. That supports a large change's direction, and not its size. The other quantities are unchecked. No measured shift was compared for Rb. No measured shift was compared for W.", "limits": "There is no silicon channel, gate metal or fixed charge, and the layer was put at the interface by hand. The potentials have no explicit long-range electrostatics. PET-MAD's energies favour large dipoles more than r²SCAN's do, so it probably exaggerates differences between layers. The slab's free faces can set its gap. The melt's height is fixed by an assumed volume for each oxide, which the added thickness mostly repeats.", "note": "This is one small glass. Its step scatters from glass to glass by 0.6 to 1.2 V, depending on the layer, so only the mean of many is a prediction. A state's shares are as the DFT code divides it among the atoms, and another division would give other shares.", "zero_of_the_shifts": "The blank only adds HfO₂ to HfO₂, which should shift nothing, yet its vacuum step lies 0.26 ± 0.05 V from that of the stack with no layer, for an unknown cause. So the zero of these shifts is unsure by about that much, and those from the blank were mostly more negative than the measured ones.", "threshold_shift_of_all_cells_V": {"mean": -0.943, "standard_error": 0.091, "cells": 125, "mean_from_the_stack_with_no_layer": -0.665}, "r2SCAN": {"vacuum_step_hafnia_less_silica_eV": -0.159, "slab_gap_eV": 2.921, "highest_filled_state_shares": {"Si": 0.0, "O": 0.95, "Hf": 0.05, "Rb": 0.0, "W": 0.0}, "lowest_empty_state_shares": {"Si": 0.0, "O": 0.42, "Hf": 0.02, "Rb": 0.0, "W": 0.56}, "threshold_shift_V": -1.367, "largest_force_left_eV_per_angstrom": 0.084, "dopants": {"Rb": {"effective_coordination_number": 5.85, "oxygen_bond_angstrom": 3.047, "share_of_its_oxygens_on_Si": 0.17, "share_of_its_oxygens_on_Hf": 0.42}, "W": {"effective_coordination_number": 4.33, "oxygen_bond_angstrom": 1.816, "share_of_its_oxygens_on_Si": 0.08, "share_of_its_oxygens_on_Hf": 0.56}}, "Si_O_Si_bridges": 47, "oxygens_on_one_Si": 2, "O_O_bonds": 0}, "structure_from_the_learned_potentials": {"cell_angstrom": [10.5, 10.5, 31.0], "elements": "Si Si O O Si O Si O Si Si O O O O O O Si O O Si O O Si O O O O O Si O O O O Si O O Si Si O O Si O Si Si O O Si Si O O O O O O Si O O O O O O O Si O O Si O Si Si O O Si O O O Hf Hf O Hf Hf O Hf Hf O O O O O O Hf O O O O O O O O O Hf Hf O O O Hf Hf O O O Hf O O O O Hf O Hf O O Hf Hf O Hf Hf Hf Hf O O O O O Hf O Hf O O O O O Hf O O O Hf Rb O O O O O O W O O W O O W O O O W W O O O O O W Rb O", "tags": "101011110001111000100001101100000001100111100011101010011100011000010001112212221112122122111221222121121112122221211122121121211122221121211122111111111111111111111111111", "positions_angstrom": [[0.765, 4.124, 11.522], [3.743, 7.962, 6.445], [9.513, 7.703, 12.909], [6.683, 7.696, 8.34], [9.147, 6.314, 12.107], [1.203, 7.769, 9.804], [6.27, 9.562, 12.296], [2.761, 5.668, 9.527], [7.82, 4.75, 7.498], [2.595, 2.684, 7.774], [5.491, 1.182, 6.611], [2.646, 0.538, 12.9], [4.889, 5.425, 12.751], [5.313, 0.204, 13.031], [6.034, 9.8, 10.688], [7.615, 5.301, 9.016], [2.109, 6.927, 8.754], [10.08, 1.79, 8.611], [6.03, 6.716, 10.717], [6.416, 6.373, 9.224], [4.412, 10.348, 8.573], [3.906, 3.559, 8.094], [4.159, 0.345, 7.037], [7.859, 9.834, 12.577], [5.905, 8.038, 12.828], [9.396, 4.462, 7.335], [4.218, 2.748, 12.888], [4.247, 1.142, 10.844], [6.806, 7.455, 6.728], [1.114, 6.364, 7.622], [6.284, 1.548, 9.108], [2.072, 2.208, 9.211], [2.573, 7.153, 5.593], [4.028, 4.717, 9.215], [5.128, 5.672, 8.562], [0.492, 4.229, 9.882], [10.084, 7.987, 9.837], [6.64, 1.864, 7.542], [7.368, 5.939, 6.473], [2.279, 4.416, 12.119], [1.259, 0.332, 13.753], [10.164, 5.028, 12.358], [9.373, 9.256, 12.355], [9.496, 8.738, 6.8], [3.752, 9.564, 6.145], [1.523, 3.654, 7.101], [4.076, 1.162, 12.451], [0.554, 2.568, 9.686], [4.448, 4.054, 10.619], [0.493, 5.216, 5.405], [7.615, 5.904, 12.562], [6.892, 3.44, 7.265], [10.092, 3.274, 16.244], [9.544, 8.254, 8.361], [1.056, 6.641, 6.03], [9.331, 6.718, 10.54], [9.711, 9.257, 10.764], [0.446, 2.455, 11.369], [3.296, 7.754, 8.009], [2.926, 1.389, 6.884], [8.011, 1.134, 7.145], [10.456, 10.256, 12.982], [3.93, 4.188, 12.147], [10.473, 7.84, 5.848], [5.292, 7.533, 6.112], [9.605, 1.288, 7.117], [10.063, 10.273, 6.735], [5.276, 0.451, 9.801], [0.107, 3.94, 6.397], [7.954, 8.522, 6.258], [10.096, 2.412, 6.008], [6.086, 6.486, 12.302], [3.326, 2.209, 21.656], [8.572, 9.385, 21.711], [1.943, 4.046, 23.778], [8.662, 0.545, 25.16], [7.027, 2.356, 20.211], [4.661, 7.551, 23.584], [3.416, 0.548, 25.169], [6.076, 2.297, 24.059], [8.189, 4.058, 20.065], [4.116, 6.978, 18.072], [1.772, 9.315, 20.261], [9.913, 4.05, 23.574], [0.569, 2.399, 21.787], [9.912, 0.548, 23.578], [4.712, 2.301, 25.536], [5.846, 9.186, 21.783], [4.661, 0.551, 23.582], [0.829, 5.798, 24.06], [3.195, 0.108, 17.018], [1.587, 9.621, 14.838], [8.543, 5.83, 21.804], [9.91, 7.549, 23.574], [1.942, 7.549, 23.779], [0.261, 4.508, 19.772], [9.96, 2.3, 25.534], [7.52, 9.298, 25.583], [7.519, 5.793, 25.588], [4.431, 7.63, 21.374], [6.076, 9.298, 24.062], [7.48, 9.389, 18.09], [2.666, 4.004, 20.205], [2.269, 2.298, 25.595], [9.623, 7.574, 21.503], [9.651, 0.637, 21.474], [8.502, 2.32, 21.772], [2.27, 9.298, 25.594], [3.251, 9.28, 21.788], [3.414, 7.548, 25.171], [7.191, 0.547, 23.768], [4.662, 4.055, 23.584], [1.941, 0.548, 23.781], [8.15, 7.586, 20.051], [0.829, 2.297, 24.063], [5.664, 4.11, 20.041], [7.07, 5.781, 20.302], [0.604, 5.68, 21.954], [9.961, 9.294, 25.534], [8.665, 7.544, 25.16], [9.604, 4.065, 21.502], [7.518, 2.295, 25.583], [4.422, 0.5, 21.428], [4.338, 4.035, 21.48], [0.828, 9.297, 24.062], [7.217, 9.476, 20.191], [7.192, 4.048, 23.769], [5.371, 8.057, 16.799], [5.535, 7.139, 19.638], [3.006, 0.445, 19.898], [7.188, 7.545, 23.776], [3.414, 4.047, 25.17], [9.96, 5.795, 25.531], [8.664, 4.045, 25.159], [5.723, 5.875, 21.939], [5.8, 2.314, 21.906], [4.711, 5.798, 25.546], [5.796, 0.539, 19.954], [2.268, 5.798, 25.59], [1.867, 2.081, 20.149], [5.619, 0.495, 16.373], [2.83, 7.875, 16.581], [4.713, 9.3, 25.54], [6.074, 5.795, 24.067], [8.388, 2.555, 14.08], [2.301, 6.0, 18.53], [0.551, 9.257, 21.931], [1.069, 9.045, 18.172], [7.368, 5.633, 18.202], [7.58, 9.108, 15.301], [0.352, 0.439, 16.682], [6.518, 9.407, 16.614], [0.827, 1.707, 14.449], [6.968, 2.856, 18.036], [6.537, 4.401, 17.187], [3.153, 5.99, 21.364], [5.343, 3.096, 15.898], [0.882, 2.127, 16.445], [0.696, 7.376, 20.144], [4.187, 2.396, 18.321], [7.469, 4.647, 15.736], [4.318, 1.905, 16.7], [1.632, 5.64, 20.173], [3.332, 8.133, 19.575], [1.388, 2.463, 18.154], [4.88, 5.264, 17.347], [8.284, 0.677, 19.927], [2.752, 2.436, 15.898], [1.944, 9.424, 16.678], [9.815, 6.018, 17.073], [0.517, 0.5, 20.021]]}, "structure_after_r2SCAN": {"cell_angstrom": [10.5, 10.5, 31.0], "elements": "Si Si O O Si O Si O Si Si O O O O O O Si O O Si O O Si O O O O O Si O O O O Si O O Si Si O O Si O Si Si O O Si Si O O O O O O Si O O O O O O O Si O O Si O Si Si O O Si O O O Hf Hf O Hf Hf O Hf Hf O O O O O O Hf O O O O O O O O O Hf Hf O O O Hf Hf O O O Hf O O O O Hf O Hf O O Hf Hf O Hf Hf Hf Hf O O O O O Hf O Hf O O O O O Hf O O O Hf Rb O O O O O O W O O W O O W O O O W W O O O O O W Rb O", "tags": "101011110001111000100001101100000001100111100011101010011100011000010001112212221112122122111221222121121112122221211122121121211122221121211122111111111111111111111111111", "positions_angstrom": [[0.785, 4.137, 11.514], [3.743, 7.962, 6.445], [9.589, 7.738, 12.914], [6.683, 7.696, 8.34], [9.181, 6.361, 12.115], [1.214, 7.783, 9.793], [6.322, 9.575, 12.281], [2.76, 5.667, 9.523], [7.82, 4.75, 7.498], [2.595, 2.684, 7.774], [5.491, 1.182, 6.611], [2.706, 0.487, 12.89], [4.916, 5.431, 12.739], [5.371, 0.216, 13.015], [6.07, 9.804, 10.672], [7.615, 5.301, 9.016], [2.109, 6.927, 8.754], [10.08, 1.79, 8.611], [6.043, 6.718, 10.716], [6.416, 6.373, 9.224], [4.412, 10.348, 8.573], [3.906, 3.559, 8.094], [4.159, 0.345, 7.037], [7.912, 9.831, 12.557], [5.94, 8.059, 12.817], [9.396, 4.462, 7.335], [4.242, 2.742, 12.878], [4.265, 1.137, 10.84], [6.806, 7.455, 6.728], [1.114, 6.364, 7.622], [6.284, 1.548, 9.108], [2.072, 2.208, 9.211], [2.573, 7.153, 5.593], [4.028, 4.717, 9.215], [5.128, 5.672, 8.562], [0.504, 4.235, 9.868], [10.099, 8.035, 9.851], [6.64, 1.864, 7.542], [7.368, 5.939, 6.473], [2.304, 4.413, 12.106], [1.369, 0.356, 13.842], [10.213, 5.085, 12.325], [9.456, 9.303, 12.401], [9.496, 8.738, 6.8], [3.752, 9.564, 6.145], [1.523, 3.654, 7.101], [4.115, 1.152, 12.45], [0.557, 2.573, 9.694], [4.459, 4.054, 10.612], [0.493, 5.216, 5.405], [7.651, 5.957, 12.559], [6.892, 3.44, 7.265], [10.605, 3.525, 16.307], [9.544, 8.254, 8.361], [1.056, 6.641, 6.03], [9.316, 6.785, 10.546], [9.819, 9.313, 10.804], [0.461, 2.472, 11.369], [3.296, 7.754, 8.009], [2.926, 1.389, 6.884], [8.011, 1.134, 7.145], [10.514, 10.296, 13.106], [3.956, 4.186, 12.146], [10.473, 7.84, 5.848], [5.292, 7.533, 6.112], [9.605, 1.288, 7.117], [10.063, 10.273, 6.735], [5.287, 0.445, 9.801], [0.107, 3.94, 6.397], [7.954, 8.522, 6.258], [10.096, 2.412, 6.008], [6.113, 6.502, 12.303], [3.917, 2.538, 21.71], [9.158, 9.723, 21.782], [2.546, 4.378, 23.844], [9.265, 0.877, 25.226], [7.633, 2.683, 20.262], [5.264, 7.883, 23.651], [4.019, 0.879, 25.236], [6.68, 2.629, 24.126], [8.797, 4.388, 20.113], [4.654, 7.294, 18.141], [2.372, 9.647, 20.342], [10.516, 4.382, 23.64], [1.169, 2.731, 21.847], [10.515, 0.88, 23.644], [5.315, 2.633, 25.602], [6.441, 9.507, 21.83], [5.264, 0.883, 23.648], [1.432, 6.129, 24.126], [3.632, 0.409, 16.86], [1.711, 9.661, 14.943], [9.148, 6.163, 21.85], [10.513, 7.881, 23.641], [2.545, 7.881, 23.846], [0.891, 4.792, 19.862], [10.563, 2.632, 25.6], [8.123, 9.63, 25.65], [8.122, 6.125, 25.655], [5.033, 7.956, 21.439], [6.679, 9.629, 24.128], [7.936, 9.756, 18.142], [3.31, 4.335, 20.245], [2.872, 2.63, 25.661], [10.206, 7.919, 21.571], [10.254, 0.968, 21.54], [9.092, 2.647, 21.834], [2.873, 9.63, 25.66], [3.845, 9.606, 21.86], [4.017, 7.88, 25.238], [7.794, 0.879, 23.834], [5.265, 4.387, 23.65], [2.544, 0.88, 23.848], [8.737, 7.929, 20.102], [1.432, 2.629, 24.13], [6.26, 4.428, 20.072], [7.67, 6.112, 20.357], [1.215, 5.987, 22.021], [10.564, 9.626, 25.6], [9.268, 7.876, 25.227], [10.197, 4.383, 21.572], [8.121, 2.627, 25.649], [5.009, 0.834, 21.496], [4.963, 4.352, 21.544], [1.431, 9.629, 24.129], [7.814, 9.822, 20.261], [7.795, 4.38, 23.836], [5.879, 8.366, 16.817], [6.1, 7.421, 19.683], [3.605, 0.775, 19.953], [7.791, 7.877, 23.842], [4.017, 4.379, 25.237], [10.563, 6.127, 25.597], [9.268, 4.377, 25.225], [6.33, 6.196, 21.991], [6.398, 2.668, 21.961], [5.314, 6.13, 25.612], [6.392, 0.891, 20.032], [2.871, 6.13, 25.657], [2.464, 2.419, 20.194], [6.131, 0.812, 16.332], [3.331, 8.168, 16.629], [5.316, 9.632, 25.606], [6.677, 6.127, 24.133], [8.572, 2.389, 14.698], [2.853, 6.338, 18.615], [1.137, 9.596, 21.996], [1.625, 9.334, 18.276], [7.955, 5.952, 18.251], [8.117, 9.454, 15.36], [0.814, 0.709, 16.84], [7.012, 9.726, 16.649], [1.115, 1.774, 14.53], [7.531, 3.164, 18.061], [7.076, 4.734, 17.27], [3.753, 6.312, 21.456], [5.836, 3.406, 15.922], [1.38, 2.367, 16.504], [1.296, 7.691, 20.245], [4.681, 2.647, 18.267], [7.957, 4.948, 15.79], [4.771, 2.208, 16.634], [2.243, 5.948, 20.286], [3.931, 8.469, 19.647], [1.933, 2.757, 18.186], [5.411, 5.575, 17.416], [8.894, 1.006, 19.977], [3.187, 2.775, 15.849], [2.37, 9.67, 16.716], [10.537, 6.204, 17.268], [1.124, 0.832, 20.091]]}, "run_times": ["melt and quench of 2 cells with the learned potential PET-MAD, 64 runs (171 atoms): 2,789 to 5,677 s each on 4 vCPUs (AMD EPYC, Intel Xeon).", "r²SCAN relaxation, 128 runs (171 atoms): 146 to 1,477 s each on 16 vCPUs (AMD EPYC, Intel Xeon).", "HSE06 single point, 4 runs (171 atoms): 483 to 1,180 s each on 16 vCPUs (AMD EPYC, Intel Xeon)."]}